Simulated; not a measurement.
{"formula": "EuCu", "space_group": "Pnma", "property": "Mössbauer parameters", "of": {"nucleus": "151Eu"}, "method": {"name": "r²SCAN", "program": "dft", "known_error": "In our tests its isomer shifts missed 26 measured ones by 1.3 mm/s on average, of a range of 14."}, "notes": ["The parameters are for atoms at rest. Velocities are for the γ ray of 21.54 keV. The coupling is eQVzz, for the ground level's tabulated quadrupole moment Q of +903 mb (Stone, IAEA, INDC(NDS)-0833, 2021).", "The isomer shift is against EuF₃, from the density at the nucleus by a straight line that is fitted to the measured shifts of 26 sites. It spreads the shifts of Eu(II) about half as widely again as they are measured. For Eu(III) it has held only in oxides and a fluoride. Beside Cl and Br, r²SCAN left that ion partly divalent, and its shift 4 mm/s too low. We haven't compared this nucleus's calculated couplings with measured ones.", "Spin–orbit coupling is left out, which can move the gradients at and beside Eu. In our tests it moved some heavy elements' by next to nothing, and Bi's in Bi₂Se₃ by over half.", "The gradients are those of the magnetic state, whose order, uneven filling of the orbitals or slight distortion can give a site a gradient or an asymmetry that the structure's symmetry forbids.", "In a metal, Eu that is really trivalent or of intermediate valence can come out too nearly divalent, with a shift that is several mm/s too low.", "Where the asymmetry is near 1, the signs and Vzz's axis say little.", "The remaining notes are on the crystal's structure and ground state.", "r²SCAN puts Eu's filled 4f levels too high, which narrows the gap of a compound of divalent Eu or closes it, and its volume can be 5% too small.", "r²SCAN can choose the wrong magnetic order in a metal."], "structure": {"cell": {"a": 7.844, "b": 4.307, "c": 5.871}, "sites": [["Eu", "4c", 0.1783, 0.25, 0.1222], ["Cu", "4c", 0.0293, 0.25, 0.5995]], "relaxed_in": "r²SCAN", "starting_structure": "a calculated one from the Materials Project"}, "values": {"sites": {"Eu": {"isomer_shift_mm_per_s": -5.5, "quadrupole_coupling_mm_per_s": 9.02, "Vzz_1e21_V_per_m2": 7.18, "asymmetry": 0.96, "Vzz_axis": "towards a neighbouring Cu"}}}, "ground_state": {"method": "r²SCAN", "program": "dft", "energy_above_hull_meV_per_atom": 0, "magnetic_order": "ferromagnetic"}, "notes_on_the_results": {"notes": ["No hyperfine field is given, since in our tests at Eu and Gd its contact part was 3 to 8 times the whole measured field."]}, "run_times": {"this_property": ["r²SCAN single point with electric field gradients, 2 runs (8 atoms, spin-polarised): 61 s (924 k-points) and 2.0 min (1,960 k-points) on 16 vCPUs (AMD EPYC)."]}}